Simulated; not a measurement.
{"formula": "Ba2CeThO6", "space_group": "P2_1/c", "property": "effective masses", "method": {"name": "r²SCAN without spin–orbit coupling or phonons, as the bare bands' conductivity masses, averaged over each edge's carriers at 300 K", "program": "The DFT code and BoltzTraP2 26.3.1"}, "notes": ["A carrier's mass is the harmonic mean over directions.", "The distance to the next band is the least at one k-point, among the states within 0.1 eV of the edge.", "Values are capped at 50 mₑ. A heavier mass is only rough, and the interpolation's noise can make it far too light.", "In reality an actinide's 5f bands are much changed by spin–orbit coupling and by correlation, which are left out, so the figures for any edge that is made of them are only a rough guide.", "Coordinates of k are in the reciprocal axes of the conventional cell.", "The remaining notes are on the crystal's structure and ground state.", "The gap in r²SCAN is typically 20 to 30% too narrow, by our tests.", "With spin–orbit coupling a gap in r²SCAN is usually too narrow, so it needn't be nearer the real one than the gap without."], "caution": "Some of these results are doubtful; see the notes after them.", "structure": {"cell": {"a": 6.3, "b": 6.319, "c": 10.894, "beta": 125.22}, "sites": [["Ba", "4e", 0.2413, 0.0275, 0.7498], ["Ce", "2a", 0, 0, 0], ["Th", "2d", 0.5, 0, 0.5], ["O", "4e", 0.1664, 0.2183, 0.4533], ["O", "4e", 0.2341, 0.7131, 0.4535], ["O", "4e", 0.3332, 0.0233, 0.2469]], "relaxed_in": "r²SCAN", "starting_structure": "a calculated one from the Alexandria database"}, "values": {"electron_mass_mₑ": "over 50", "electron_masses_by_direction_mₑ": {"at 6° from the normal to the bc plane": "over 50", "along b": "over 50", "at 6° from c": "over 50"}, "electron_density_of_states_mass_mₑ": 48, "effective_density_of_conduction_states_at_300_K_per_cm3": 8.4e+21, "conduction_bottom_at": "zone-boundary point k = (0.5, 0, 0)", "distance_to_the_next_conduction_band_eV": 0.0, "hole_mass_mₑ": 1.6, "hole_masses_by_direction_mₑ": {"along b": 1.3, "at 7° from a": 1.6, "at 7° from the normal to the ab plane": 2.5}, "hole_density_of_states_mass_mₑ": 2.0, "effective_density_of_valence_states_at_300_K_per_cm3": 7e+19, "valence_top_at": "Γ", "distance_to_the_next_valence_band_eV": 0.0}, "ground_state": {"method": "r²SCAN", "program": "dft", "energy_above_hull_meV_per_atom": 8, "magnetic_order": "none"}, "notes_on_the_results": {"notes": ["The conduction band comes within 0.02 eV of its bottom at Γ too.", "Electrons, whose edge lies at the zone-boundary point k = (0.5, 0, 0): 1500 mₑ at 6° from the normal to the bc plane, 3700 along b and 4500 at 6° from c, with a harmonic mean of 2600. Their band comes within 0.02 eV of that edge at Γ, where the gap counts as direct. Their density-of-states mass, with all bands and valleys, is 48.1 mₑ. At the edge's own wavevector, the next band lies 0.01 eV higher. Among the states within 0.1 eV of the edge, that vertical distance falls to zero.", "The conduction band may be cerium's 4f, which r²SCAN misplaces.", "A check of the slopes at some points suggests that the interpolation makes the electrons about 8% too heavy."], "on_the_method": {"known_error": "We have no test on bands as narrow as its electrons', whose masses depend strongly on the functional, and whose real carriers often hop as small polarons."}}, "run_times": {"this_property": ["r²SCAN single point with band energies, 5 runs (20 atoms, 36 k-points): from 17 s (bands at 48 k-points) to 50 s (bands at 320 k-points) on 16 vCPUs, summing to 2.5 min.", "BoltzTraP2, band interpolation and Boltzmann transport (20 atoms, 16 bands, 563 irreducible k-points): 8 s on 4 vCPUs (AMD EPYC).", "Together these used 40 vCPU-minutes."]}}